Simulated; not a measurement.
{"formula": "MnWF6", "space_group": "R-3", "property": "relaxed structure and formation energy", "method": {"name": "r²SCAN+U (U = 1.7 eV on Mn and 3 eV on W)", "program": "dft", "known_error": "On oxides and halides with a U in our tests, it missed measured formation enthalpies by 0.03 eV per atom and volumes by 1% on average. Its competing phases and elements may have used one too. Put on one zero, their energies agreed within 0.13 meV per atom in nine of ten, but about one magnetic run in fifty ended in another state."}, "notes": ["A learned potential took the relaxation's first steps, and DFT finished it. No distortion of lower symmetry was looked for, except any that an order of spins or orbitals brings, so the crystal may be unstable against one.", "The values with spin–orbit coupling rest on a further run, with no atom moved and the spins started along c. All the others leave it out.", "The hull is built from a list of measured and predicted phases of these elements, in the same method. Most of those were relaxed by a learned potential and then loosely by DFT, which in a few left the potential's cell as it was.", "The energies of the metals with a U, and of O₂, F₂ and Cl₂, each have a shift that is fitted to measured formation enthalpies.", "In our tests on fluorides of Cr and Co, the method favoured the metal's higher valence by about 0.2 eV per metal atom, which bears on the energy above the hull.", "The formation energy is relative to Mn's fitted energy, W's fitted energy and F₂'s fitted energy.", "Our list of phases has no other structure of this formula, so none was compared.", "The formation energy isn't corrected for spin–orbit coupling.", "The gap in r²SCAN+U may be too narrow, but a U on Mo or W can also open a gap in a crystal that is really a metal.", "The magnetic orders were compared without spin–orbit coupling, which is strong on W, and can change which is lowest.", "r²SCAN+U can choose the wrong magnetic order, or give one to a crystal that really has none."], "caution": "Some of these results are doubtful; see the notes after them.", "structure": {"cell": {"a": 5.205, "c": 14.66}, "sites": [["Mn", "3a", 0, 0, 0], ["W", "3b", 0, 0, 0.5], ["F", "18f", 0.0149, 0.38, 0.248]], "relaxed_in": "r²SCAN+U (U = 1.7 eV on Mn and 3 eV on W)", "before_relaxation": {"source": "a calculated one from the Alexandria database", "space_group": "R-3", "cell": {"a": 5.489, "c": 14.723}, "sites": [["Mn", "3a", 0, 0, 0], ["W", "3b", 0, 0, 0.5], ["F", "18f", 0.0128, 0.4063, 0.2486]]}}, "values": {"formation_energy_eV_per_atom": -2.806, "energy_above_hull_meV_per_atom": 0, "band_gap_eV": 2.29, "gap_is_direct": false, "least_direct_gap_eV": 2.41, "density_g_per_cm3": 5.11, "volume_Å3_per_atom": 14.33, "magnetic_order": "ferrimagnetic", "kind_of_order_is_decided_in_this_method": true, "net_moment_μB_per_formula_unit": 3.0, "band_gap_with_spin_orbit_eV": 2.2, "dimensions_of_bonding": 3, "is_polar": false, "nearest_neighbours_Å": {"W–F": 1.98, "Mn–F": 2.11}, "neighbours": {"Mn": "6 F at 2.11 Å [MnF₆ octahedron]", "W": "6 F at 1.98 Å [WF₆ octahedron]", "F": "1 W at 1.98 Å and 1 Mn at 2.11 Å (W–F–Mn 142°)"}, "shortest_distances_of_other_pairs_Å": {"Mn–W": 3.87}, "lowest_mixture_of_other_formulas": [{"formula": "MnF2", "space_group": "P4_2/mnm", "share_of_atoms": 0.375, "formation_energy_eV_per_atom": -2.953, "structure_is_from": "the Materials Project"}, {"formula": "WF3", "space_group": "R-3c", "share_of_atoms": 0.333, "formation_energy_eV_per_atom": -2.493, "structure_is_from": "our own calculations"}, {"formula": "WF6", "space_group": "Pnma", "share_of_atoms": 0.292, "formation_energy_eV_per_atom": -2.807, "structure_is_from": "the Materials Project"}], "energy_above_that_mixture_meV_per_atom": -49}, "notes_on_the_results": {"notes": ["In a separate calculation of its elastic constants at 0 K, a strain lowered the structure's energy, so it came out mechanically unstable. These values are for it undistorted.", "Through its 6 F, Mn shares corners with 6 W. Through its 6 F, W shares corners with 6 Mn.", "Occupations of the d shells' natural orbitals, out of 1 for each spin, with U = 1.7 eV on Mn and 3 eV on W: Mn, majority 1.00 × 3, 0.99 × 2 and minority 0.07 × 2, 0.02 × 3; W, majority 0.98 × 2, 0.26 × 2, 0.19 and minority 0.25 × 2, 0.16, 0.13 × 2.", "The electrons with a U may settle in several states, and this is the lowest that a search found in this cell.", "The band gap is indirect, from the zone-boundary point k = (0, 0, 1.5) to Γ. Both edges of the gap belong to the minority spin. The least direct gap within one spin lies at the zone-boundary point k = (0.5, 0, 0.5). Here k is in the reciprocal axes of the conventional cell."]}, "run_times": {"relaxation_and_ground_state": ["The learned potential PET-OMat, first guess at the structure, which DFT may not use (8 atoms): 9 s on 4 vCPUs (AMD EPYC).", "r²SCAN+U single point, 11 runs (spin-polarised): from 6 s (8 atoms, 108 k-points, light settings) to 17 s (8 atoms, 7×7×7 k-mesh) on 4 vCPUs (AMD EPYC), summing to 97 s.", "r²SCAN+U single point, 3 runs (16 atoms, spin-polarised, light settings): from 6 s (54 k-points) to 11 s (64 k-points) on 16 vCPUs (AMD EPYC), summing to 24 s.", "r²SCAN+U search for the lowest filling of the orbitals, 2 runs (8 atoms, 25 k-points, spin-polarised, light settings): 3 to 18 s each on 4 vCPUs (AMD EPYC).", "r²SCAN+U relaxation, 2 runs (8 atoms, spin-polarised): 11 s (98 k-points, 2 steps) and 16 s (4×4×4 k-mesh, 8 steps) on 4 vCPUs (AMD EPYC).", "r²SCAN+U single point with band energies, 2 runs (8 atoms, 7×7×7 k-mesh, spin-polarised): 8 s (bands at 35 k-points) and 10 s (bands at 92 k-points) on 16 vCPUs (AMD EPYC).", "r²SCAN+U single point with band energies (8 atoms, 4×4×4 k-mesh, bands at 13 k-points, spin-polarised): 12 s on 4 vCPUs (AMD EPYC).", "r²SCAN+U+SOC single point with band energies (8 atoms, 4×4×4 k-mesh, bands at 13 k-points): 39 s on 4 vCPUs (AMD EPYC).", "Together these used 25 vCPU-minutes."]}}